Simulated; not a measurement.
{"formula": "C9H11ClN6O2", "space_group": "P2_1", "property": "orbital make-up of the electronic states", "method": {"name": "r²SCAN+rVV10, with Löwdin's projections of the states", "program": "our DFT code", "known_error": "In our tests on 61 crystals, our DFT code and VASP agreed within 0.05 eV on a centre and 1 point on a share nine times in ten, but another choice of orbitals often changes a share by 10 to 60% of itself, and typically moves a centre by 0.1 eV, or by 0.3 for an early metal's d and 0.7 for a metal's p."}, "notes": ["Our DFT code projects the states on free atoms' orbitals, made orthogonal by Löwdin's method, and our own script averages over energy, so counts and shares are approximate.", "A shell's centre is the mean energy of the middle 80% of its filled states, over all its element's atoms, and its marks are the means around their 10% and 90% points. Its count includes its share of the bonds, so a formally empty shell has one too.", "Energies are from the valence-band top, and states are counted down to −12 eV. A shell may have gaps between its marks, so its centre is a mean and needn't be a level. Weight in a distant band can pull a mark far out, and the centre too.", "The shares of the highest filled and the lowest empty state are means over any states that are degenerate with them. Those within 0.3 eV can differ, since a flatter band nearby can outweigh that state.", "The rest of the states lies in shells that aren't named, such as most elements' outer s, or in no orbital, as between the atoms.", "The remaining notes are on the crystal's structure and ground state.", "In a crystal of molecules, the gap in r²SCAN+rVV10 was typically 35 to 45% narrower than by G₀W₀ in our tests."], "caution": "Some of these results are doubtful; see the notes after them.", "values": {"filled_shells": {"C 2p": {"electrons_per_atom": 2.5, "centre_eV": -5.45, "lower_mark_eV": -9.2, "upper_mark_eV": -2.0}, "H 1s": {"electrons_per_atom": 0.7, "centre_eV": -5.31, "lower_mark_eV": -9.7, "upper_mark_eV": -2.5}, "O 2p": {"electrons_per_atom": 4.6, "centre_eV": -3.17, "lower_mark_eV": -6.6, "upper_mark_eV": -0.4}, "N 2p": {"electrons_per_atom": 3.1, "centre_eV": -4.76, "lower_mark_eV": -10.1, "upper_mark_eV": -0.8}, "Cl 3p": {"electrons_per_atom": 5.2, "centre_eV": -2.47, "lower_mark_eV": -5.6, "upper_mark_eV": -1.4}}, "shares_within_0.3_eV_of_the_valence_band_top_percent": {"N 2p": 35, "C 2p": 30, "O 2p": 24, "H 1s": 7, "Cl 3p": 1, "the rest": 2}, "shares_within_0.3_eV_of_the_conduction_band_bottom_percent": {"N 2p": 70, "C 2p": 22, "O 2p": 4, "H 1s": 1, "the rest": 3}, "shares_of_the_highest_filled_state_percent": {"C 2p": 44, "N 2p": 32, "O 2p": 16, "H 1s": 5, "Cl 3p": 2, "the rest": 2}, "shares_of_the_lowest_empty_state_percent": {"N 2p": 70, "C 2p": 22, "O 2p": 4, "H 1s": 1, "the rest": 3}}, "structure": {"cell": {"a": 8.641, "b": 7.117, "c": 9.77, "beta": 111.86}, "sites": [["C", "2a", 0.0711, 0.0172, 0.144], ["C", "2a", 0.1008, 0.7299, 0.2979], ["C", "2a", 0.1748, 0.4271, 0.4226], ["C", "2a", 0.1961, 0.915, 0.0035], ["C", "2a", 0.2051, 0.771, 0.1017], ["C", "2a", 0.2411, 0.9019, 0.8717], ["C", "2a", 0.2746, 0.5, 0.575], ["C", "2a", 0.3391, 0.0331, 0.6952], ["C", "2a", 0.3606, 0.2231, 0.9192], ["H", "2a", -0.0046, 0.099, 0.1891], ["H", "2a", 0.0465, 0.4045, 0.4143], ["H", "2a", 0.2249, 0.2954, 0.4001], ["H", "2a", 0.2202, 1.0286, 0.6011], ["H", "2a", 0.2611, 0.4061, 0.6573], ["H", "2a", 0.2373, 0.6396, 0.595], ["H", "2a", 0.2614, 0.3283, 0.8854], ["H", "2a", 0.4119, 0.1524, 0.6842], ["H", "2a", 0.3935, 0.1945, 0.0361], ["H", "2a", 0.4085, 0.9051, 0.6954], ["H", "2a", 0.4696, 0.2798, 0.9032], ["O", "2a", 0.0238, 0.7806, 0.3728], ["O", "2a", 0.207, 0.7554, 0.7974], ["N", "2a", 0.1139, 0.0645, 0.0324], ["N", "2a", 0.1257, 0.8408, 0.1912], ["N", "2a", 0.1756, 0.557, 0.3073], ["N", "2a", 0.2582, 0.4911, 0.2198], ["N", "2a", 0.2705, 0.5961, 0.1199], ["N", "2a", 0.3117, 0.0504, 0.8332], ["Cl", "2a", 0.4945, 0.513, 0.6075]], "relaxed_in": "r²SCAN+rVV10", "starting_structure": "a measured one from the Crystallography Open Database"}, "ground_state": {"method": "r²SCAN+rVV10", "program": "our DFT code", "energy_above_hull_meV_per_atom": 302, "magnetic_order": "none"}, "notes_on_the_results": {"notes": ["What a shell has below the lowest energy that is counted, as in the 2s bands of N, O and F, is left out, so its count can be short. That limit may run through a band here, so the marks and centres of N 2p may depend on it.", "The remaining notes are on the crystal's structure and ground state.", "The crystal's relaxation moved far from the starting structure.", "Its volume ends 9% smaller than in the measured structure from which it began. The calculation leaves out thermal and zero-point expansion."]}, "run_times": {"this_property": ["Our DFT code, r²SCAN+rVV10 single point with density of states (58 atoms, 36 k-points, 336-point k-mesh for the density of states): 4.2 min on 16 vCPUs (Intel Xeon)."]}}